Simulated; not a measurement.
{"formula": "CaScMgPt2", "space_group": "I-4m2", "property": "Bader charges", "method": {"name": "r²SCAN, with Bader's analysis of the density", "program": "our DFT code", "known_error": "In our tests on over 100 crystals, our DFT code's and VASP's mean charges of an element differed by 0.01 e in the median, and by about 0.3 e at most, in perchlorates, where our DFT code's match a calculation with all the electrons."}, "notes": ["A Bader charge is not an oxidation state: in a salt it's usually smaller, and in an alloy it also counts how the atoms share the space.", "Our own script averages the atoms' charges, and gives any maximum of the density on a bond between two like atoms of a non-metal or metalloid to those atoms.", "Electrons between the atoms, as in an electride, count as an atom's unless the density has a maximum there.", "The values leave out spin–orbit coupling."], "structure": {"cell": {"a": 4.26, "c": 11.773}, "sites": [["Ca", "2a", 0, 0, 0], ["Sc", "2c", 0, 0.5, 0.25], ["Mg", "2d", 0, 0.5, 0.75], ["Pt", "4e", 0, 0, 0.3886]], "relaxed_in": "r²SCAN", "starting_structure": "a calculated one from the Alexandria database"}, "values": {"mean_charges_e": {"Ca": 1.44, "Sc": 1.53, "Mg": 1.51, "Pt": -2.24}, "mean_basin_volumes_Å3": {"Ca": 14.8, "Sc": 11.9, "Mg": 6.4, "Pt": 36.9}}, "ground_state": {"method": "r²SCAN", "program": "our DFT code", "energy_above_hull_meV_per_atom": 75, "magnetic_order": "none"}, "run_times": {"this_property": ["Our DFT code, r²SCAN single point with Bader charges (5 atoms, 864 k-points): 23 s on 4 vCPUs (Intel Xeon)."]}}